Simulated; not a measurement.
{"material": "amorphous SiO₂/largely crystalline HfO₂ with an oxide layer of 50% Ce and 50% Dy", "family": "dipole layers between amorphous silica and largely crystalline hafnia", "design": {"dopant": "Ce", "codopant": "Dy", "share": 50}, "added_cations_1e14_per_cm2": {"Ce": 3.63, "Dy": 3.63}, "method": "Learned potentials made this structure. NEP89 quenched the two films, and PET-MAD relaxed them, and then, with every mass set to 25 u, melted the middle of the stack at 5000 K, held it at 3200 K for 4.5 ps, cooled it to 1400 K in 9 ps and then to 100 K, and relaxed it. r²SCAN in our DFT code at 500 eV (PAW, Γ point, dipole correction) then relaxed it for up to 12 steps, towards 0.12 eV/Å. Atoms tagged 0 stayed where the potentials put them, and those tagged 2 moved as one body. The undoped stacks' and crystalline oxides' values were calculated beforehand in our DFT code, with the same PAW files. A threshold shift is the vacuum step of a blank, which is the same stack with a layer of HfO₂, less this stack's. The learned potential is poor for open 4f shells, so it melted Y in place of Dy, and only the DFT relaxation tells the two apart. There Dy is trivalent, with its 4f electrons held in the core, so their levels are left out of the gap.", "check_against_measurements": "This method missed its check: for six elements, differences between mean shifts were 0.32 V off, where 0.25 was allowed and predicting no change gives 0.44. That supports a large change's direction, and not its size. The other quantities are unchecked. No measured shift was compared for Ce. Measured with Dy alone, in other stacks: about −0.25 V from a 1 nm cap, of which an unknown share reached the interface (Van Elshocht et al., Journal of Vacuum Science and Technology B 27, 209, 2009).", "limits": "There is no silicon channel, gate metal or fixed charge, and the layer was put at the interface by hand. The potentials have no explicit long-range electrostatics. PET-MAD's energies favour large dipoles more than r²SCAN's do, so it probably exaggerates differences between layers. The slab's free faces can set its gap. The melt's height is fixed by an assumed volume for each oxide, which the added thickness mostly repeats.", "note": "This is one small glass. Its step scatters from glass to glass by 0.6 to 1.2 V, depending on the layer, so only the mean of many is a prediction. A state's shares are as our DFT code divides it among the atoms, and another division would give other shares.", "caution": "Some of these results are doubtful; see the notes after them.", "zero_of_the_shifts": "The blank only adds HfO₂ to HfO₂, which should shift nothing, yet its vacuum step lies 0.26 ± 0.05 V from that of the stack with no layer, for an unknown cause. So the zero of these shifts is unsure by about that much, and those from the blank were mostly more negative than the measured ones.", "threshold_shift_of_all_cells_V": {"mean": -0.493, "standard_error": 0.064, "cells": 121, "mean_from_the_stack_with_no_layer": -0.224}, "r2SCAN": {"vacuum_step_hafnia_less_silica_eV": -1.061, "slab_gap_eV": 1.258, "highest_filled_state_shares": {"O": 0.92, "Si": 0.0, "Hf": 0.02, "Dy": 0.02, "Ce": 0.04}, "lowest_empty_state_shares": {"O": 0.04, "Si": 0.0, "Hf": 0.0, "Dy": 0.0, "Ce": 0.96}, "threshold_shift_V": -0.029, "largest_force_left_eV_per_angstrom": 0.091, "dopants": {"Ce": {"effective_coordination_number": 4.51, "oxygen_bond_angstrom": 2.22, "share_of_its_oxygens_on_Si": 0.38, "share_of_its_oxygens_on_Hf": 0.62}, "Dy": {"effective_coordination_number": 5.16, "oxygen_bond_angstrom": 2.259, "share_of_its_oxygens_on_Si": 0.56, "share_of_its_oxygens_on_Hf": 0.61}}, "Si_O_Si_bridges": 40, "oxygens_on_one_Si": 16, "O_O_bonds": 0}, "structure_from_the_learned_potentials": {"cell_angstrom": [10.5, 10.5, 30.0], "elements": "O O O Si O O Si Si O O O O O O Si O O Si Si O O O Si O O Si Si Si Si O O O Si Si O O O O O O O O O Si O Si O O O O O O Si Si Si O Si O Si O Si O O Si O Si Si O O O O O O O Hf Hf O O O Hf O O O Hf O Hf Hf O O O O Hf O Hf O O Hf O Hf O Hf O O Hf O Hf O O O O O O Hf O O O O Hf Hf Hf O O O O O Hf O Hf O O O Hf Hf Hf O O Hf O Hf O O O O O O O O O O Dy O Ce O O Dy Dy Dy O O O O O Ce Ce Ce O", "tags": "0101010001001100011110011111000000101000011100110011001110000000111100112121111221111222211111112111122221221222211122112221111212112112212211211111111111111111111111", "positions_angstrom": [[1.491, 1.993, 9.086], [2.42, 4.14, 10.678], [9.067, 2.102, 5.58], [6.073, 9.466, 10.999], [9.126, 8.83, 7.738], [7.029, 8.802, 12.093], [10.117, 4.784, 8.462], [3.852, 3.66, 6.749], [1.049, 8.034, 7.805], [5.319, 8.332, 10.215], [8.272, 7.332, 5.738], [5.706, 0.946, 8.307], [7.575, 2.046, 10.058], [0.267, 10.102, 9.385], [5.2, 6.271, 7.364], [8.322, 10.027, 5.543], [3.523, 3.583, 8.309], [0.859, 0.927, 10.084], [3.046, 4.603, 12.16], [2.384, 6.099, 12.527], [7.093, 6.836, 13.865], [2.605, 4.09, 5.837], [10.39, 8.672, 8.74], [2.017, 0.372, 11.107], [7.776, 6.168, 10.76], [8.533, 2.037, 11.382], [7.31, 8.401, 13.625], [9.358, 6.299, 10.799], [1.323, 4.971, 6.211], [8.034, 4.657, 5.934], [4.728, 7.453, 6.358], [4.507, 6.543, 8.811], [7.152, 0.854, 9.058], [3.943, 8.838, 6.654], [2.839, 7.833, 10.629], [4.949, 4.838, 6.659], [10.084, 5.0, 10.034], [9.481, 3.463, 7.758], [6.614, 1.457, 5.861], [8.233, 0.871, 7.839], [0.058, 4.29, 5.472], [7.188, 10.047, 9.972], [4.175, 2.102, 16.403], [3.969, 7.904, 9.485], [1.112, 4.947, 7.84], [1.286, 8.006, 6.192], [10.097, 1.552, 10.914], [3.813, 2.026, 10.441], [4.82, 10.1, 6.227], [6.773, 6.34, 7.625], [8.278, 3.415, 12.13], [9.95, 7.754, 10.058], [9.26, 3.594, 6.141], [5.319, 1.043, 6.717], [2.79, 2.988, 9.604], [1.52, 2.426, 16.079], [3.55, 0.895, 11.569], [9.29, 6.03, 7.822], [9.034, 8.709, 6.113], [0.013, 8.662, 5.464], [8.076, 6.075, 6.741], [2.578, 8.879, 5.803], [1.52, 6.485, 5.714], [8.101, 0.973, 6.216], [4.928, 0.002, 11.525], [2.753, 2.267, 17.139], [2.551, 7.734, 12.271], [3.64, 8.453, 13.232], [3.565, 8.89, 8.233], [4.25, 2.17, 6.321], [3.34, 1.221, 13.135], [8.238, 0.909, 12.516], [6.911, 5.482, 23.83], [7.465, 3.8, 20.788], [4.198, 5.719, 23.93], [5.272, 7.553, 18.342], [6.398, 9.344, 14.56], [2.473, 4.001, 20.692], [9.127, 10.419, 19.375], [4.315, 1.816, 23.969], [8.222, 0.367, 23.972], [8.759, 7.793, 16.251], [5.185, 0.844, 19.38], [0.432, 0.153, 18.394], [10.341, 2.951, 14.116], [6.98, 7.409, 23.143], [1.416, 3.675, 22.36], [5.277, 7.432, 24.363], [10.496, 3.599, 23.949], [0.68, 5.808, 18.665], [10.27, 7.84, 20.018], [1.508, 1.842, 14.146], [1.106, 8.434, 12.524], [1.844, 7.453, 18.985], [8.24, 1.363, 21.586], [9.83, 10.351, 16.634], [9.573, 9.189, 23.765], [1.464, 0.033, 20.306], [3.506, 10.47, 19.757], [1.204, 8.873, 17.714], [8.864, 2.183, 19.806], [8.039, 8.167, 24.536], [8.326, 6.292, 21.999], [9.189, 5.218, 23.523], [5.706, 2.065, 22.536], [7.779, 5.914, 15.701], [2.729, 2.225, 22.887], [4.909, 5.506, 22.115], [7.417, 2.325, 18.586], [2.344, 5.131, 23.367], [2.993, 0.108, 24.129], [8.498, 9.122, 22.054], [6.4, 3.987, 22.381], [1.056, 6.999, 15.093], [3.527, 10.035, 21.772], [3.343, 6.38, 18.155], [10.272, 6.878, 24.009], [4.188, 9.046, 23.599], [6.925, 4.557, 18.934], [8.438, 8.622, 20.045], [4.646, 3.766, 24.444], [5.506, 0.126, 24.089], [8.034, 3.406, 23.428], [2.485, 0.994, 18.144], [6.773, 8.86, 18.929], [9.698, 5.858, 20.089], [5.134, 3.482, 18.711], [9.4, 1.911, 23.306], [9.201, 4.172, 19.1], [0.221, 0.461, 23.917], [5.302, 10.12, 16.865], [5.762, 1.613, 17.596], [6.842, 0.226, 22.464], [3.647, 4.695, 19.282], [10.432, 2.087, 18.502], [2.892, 7.459, 23.825], [1.702, 0.329, 22.396], [5.466, 5.906, 19.447], [1.308, 6.936, 22.618], [5.813, 8.88, 22.196], [0.244, 2.029, 21.752], [0.064, 5.232, 21.884], [0.85, 8.905, 22.732], [7.31, 4.363, 14.401], [9.658, 5.086, 15.782], [2.204, 6.977, 20.863], [7.217, 1.27, 16.11], [6.198, 7.311, 16.657], [3.683, 8.699, 19.033], [6.783, 5.106, 12.379], [2.523, 3.693, 17.895], [9.919, 9.652, 12.19], [8.868, 8.84, 13.879], [0.294, 0.314, 13.648], [0.428, 5.213, 13.841], [8.254, 2.433, 14.368], [0.236, 4.056, 17.419], [8.024, 6.591, 19.372], [7.152, 4.684, 17.048], [9.861, 6.244, 12.324], [4.633, 4.656, 12.189], [2.302, 10.43, 15.273], [0.357, 8.769, 15.516], [4.203, 10.019, 14.79], [7.496, 9.488, 16.619], [2.196, 3.717, 13.271]]}, "structure_after_r2SCAN": {"cell_angstrom": [10.5, 10.5, 30.0], "elements": "O O O Si O O Si Si O O O O O O Si O O Si Si O O O Si O O Si Si Si Si O O O Si Si O O O O O O O O O Si O Si O O O O O O Si Si Si O Si O Si O Si O O Si O Si Si O O O O O O O Hf Hf O O O Hf O O O Hf O Hf Hf O O O O Hf O Hf O O Hf O Hf O Hf O O Hf O Hf O O O O O O Hf O O O O Hf Hf Hf O O O O O Hf O Hf O O O Hf Hf Hf O O Hf O Hf O O O O O O O O O O Dy O Ce O O Dy Dy Dy O O O O O Ce Ce Ce O", "tags": "0101010001001100011110011111000000101000011100110011001110000000111100112121111221111222211111112111122221221222211122112221111212112112212211211111111111111111111111", "positions_angstrom": [[1.491, 1.993, 9.086], [2.391, 4.134, 10.65], [9.067, 2.102, 5.58], [6.097, 9.453, 10.973], [9.126, 8.83, 7.738], [7.064, 8.79, 12.059], [10.117, 4.784, 8.462], [3.852, 3.66, 6.749], [1.049, 8.034, 7.805], [5.322, 8.329, 10.2], [8.272, 7.332, 5.738], [5.706, 0.946, 8.307], [7.56, 2.049, 10.06], [0.272, 10.092, 9.404], [5.2, 6.271, 7.364], [8.322, 10.027, 5.543], [3.523, 3.583, 8.309], [0.867, 0.926, 10.083], [3.042, 4.577, 12.123], [2.388, 6.07, 12.491], [7.134, 6.752, 13.769], [2.605, 4.09, 5.837], [10.39, 8.672, 8.74], [2.031, 0.372, 11.099], [7.777, 6.17, 10.716], [8.54, 2.038, 11.374], [7.329, 8.322, 13.576], [9.355, 6.295, 10.789], [1.323, 4.971, 6.211], [8.034, 4.657, 5.934], [4.728, 7.453, 6.358], [4.507, 6.543, 8.811], [7.152, 0.854, 9.058], [3.943, 8.838, 6.654], [2.829, 7.836, 10.619], [4.949, 4.838, 6.659], [10.092, 5.002, 10.033], [9.481, 3.463, 7.758], [6.614, 1.457, 5.861], [8.233, 0.871, 7.839], [0.058, 4.29, 5.472], [7.215, 10.032, 9.949], [4.146, 1.885, 16.281], [3.965, 7.901, 9.481], [1.112, 4.947, 7.84], [1.286, 8.006, 6.192], [10.09, 1.529, 10.898], [3.817, 2.028, 10.434], [4.82, 10.1, 6.227], [6.773, 6.34, 7.625], [8.325, 3.432, 12.098], [9.957, 7.758, 10.056], [9.26, 3.594, 6.141], [5.319, 1.043, 6.717], [2.787, 2.983, 9.594], [1.491, 2.262, 15.997], [3.579, 0.879, 11.548], [9.29, 6.03, 7.822], [9.034, 8.709, 6.113], [0.013, 8.662, 5.464], [8.076, 6.075, 6.741], [2.578, 8.879, 5.803], [1.52, 6.485, 5.714], [8.101, 0.973, 6.216], [4.967, 0.007, 11.489], [2.733, 2.065, 17.041], [2.556, 7.704, 12.262], [3.67, 8.413, 13.193], [3.565, 8.89, 8.233], [4.25, 2.17, 6.321], [3.384, 1.188, 13.115], [8.223, 0.917, 12.504], [7.013, 5.34, 23.755], [7.51, 3.631, 20.679], [4.301, 5.577, 23.855], [5.302, 7.368, 18.233], [6.398, 9.201, 14.545], [2.566, 3.87, 20.603], [9.155, 10.227, 19.331], [4.418, 1.675, 23.894], [8.325, 0.226, 23.897], [8.767, 7.643, 16.136], [5.179, 0.704, 19.275], [0.451, -0.037, 18.343], [10.356, 2.86, 14.017], [7.083, 7.268, 23.068], [1.519, 3.533, 22.286], [5.38, 7.29, 24.288], [10.599, 3.458, 23.874], [0.734, 5.608, 18.565], [10.283, 7.668, 19.84], [1.512, 1.768, 14.062], [1.11, 8.393, 12.558], [1.874, 7.277, 18.852], [8.334, 1.226, 21.516], [9.801, 10.154, 16.589], [9.676, 9.048, 23.69], [1.506, -0.158, 20.224], [3.533, 10.278, 19.657], [1.233, 8.706, 17.591], [8.913, 2.011, 19.717], [8.142, 8.026, 24.461], [8.428, 6.15, 21.924], [9.292, 5.077, 23.448], [5.808, 1.924, 22.461], [7.755, 5.773, 15.631], [2.832, 2.084, 22.812], [5.012, 5.364, 22.04], [7.45, 2.107, 18.52], [2.447, 4.99, 23.292], [3.096, -0.033, 24.054], [8.6, 8.981, 21.979], [6.503, 3.846, 22.306], [1.117, 6.818, 15.062], [3.62, 9.887, 21.672], [3.372, 6.198, 18.021], [10.375, 6.737, 23.934], [4.291, 8.904, 23.524], [6.994, 4.404, 18.844], [8.469, 8.425, 19.977], [4.749, 3.625, 24.369], [5.609, -0.015, 24.014], [8.136, 3.264, 23.353], [2.489, 0.788, 18.038], [6.852, 8.658, 18.779], [9.762, 5.669, 20.006], [5.186, 3.334, 18.528], [9.503, 1.769, 23.231], [9.273, 3.98, 19.029], [0.324, 0.32, 23.842], [5.294, 9.96, 16.794], [5.762, 1.501, 17.525], [6.945, 0.084, 22.388], [3.684, 4.519, 19.135], [10.459, 1.891, 18.383], [2.994, 7.318, 23.75], [1.805, 0.188, 22.321], [5.5, 5.728, 19.326], [1.411, 6.795, 22.543], [5.916, 8.739, 22.121], [0.356, 1.882, 21.684], [0.156, 5.084, 21.799], [0.953, 8.764, 22.657], [7.2, 4.277, 14.32], [9.647, 4.917, 15.636], [2.211, 6.87, 20.745], [7.188, 1.139, 16.005], [6.208, 7.044, 16.56], [3.716, 8.517, 18.918], [6.758, 5.059, 12.303], [2.53, 3.483, 17.813], [9.896, 9.598, 12.128], [8.872, 8.803, 13.845], [0.29, 0.254, 13.539], [0.428, 5.126, 13.771], [8.25, 2.424, 14.352], [0.238, 3.887, 17.306], [8.054, 6.358, 19.308], [7.343, 4.424, 16.972], [9.848, 6.264, 12.314], [4.626, 4.613, 12.117], [2.292, 10.306, 15.177], [0.396, 8.61, 15.409], [4.239, 9.982, 14.803], [7.573, 9.386, 16.558], [2.211, 3.669, 13.223]]}, "notes_on_the_results": {"known_limit": "Where our DFT code holds a lanthanide's 4f shell in the core, it uses pslibrary's PAW files with an added f projector. That projector was set by agreement with VASP, so a repeat in VASP isn't wholly independent. "}, "run_times": ["melt and quench of 2 cells with the learned potential PET-MAD, 64 runs (166 atoms): 2,069 to 6,482 s each on 4 vCPUs (AMD EPYC, Intel Xeon).", "r²SCAN relaxation in our DFT code, 128 runs (166 atoms): 449 to 12,205 s each on 16 vCPUs (AMD EPYC, Intel Xeon).", "HSE06 single point in our DFT code, 3 runs (166 atoms): 586 to 864 s each on 16 vCPUs (AMD EPYC, Intel Xeon)."]}